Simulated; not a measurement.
{"series": "Selective deposition: each precursor on bare Ir(111)", "what_changes": "the precursor", "about": "These values are gathered from the members' own records, and the series may have further members that aren't given here. A pair of members is compared in the methods that have both. The methods disagree on it if two put it in opposite orders, each by more than any stated margin, and it's otherwise too close to tell if one is within that margin. Signs are counted likewise. A percentage is null where the mean size is within the margin. Agreement between methods doesn't show that they're right.", "quantities": [{"quantity": "the whole molecule's adsorption energy, in eV", "methods_and_checks": ["Plane-wave PAW DFT on slabs in the DFT code. Learned potentials proposed the structures, r²SCAN+rVV10 converged them, and any other method is a single point on those. Energies have no zero-point terms. The fastest of the searched reactions is taken for each member, by transition-state theory at 250 °C and 10 Pa, so its sort can change along the series. No rate can exceed the gas's collisions with a site. A star marks what is bound to the surface, and an amorphous face is one small patch, whose sites may not be typical. A product can fall back until its by-product leaves, or until a further step uses it up, which is assumed to take a second. An H atom that splits off an arriving molecule on a metal is assumed not to return. This method's transition states missed our check against measurements: r²SCAN+rVV10 put 18 of 19, mostly of small molecules on silicon and metals, lower against the gas than experiments do, and was off by 0.38 eV on average (76% of their mean size, or 3.7 decades in a rate at 250 °C), and rev-vdW-DF2 by 0.30 eV (59%). A second check judged r²SCAN+rVV10's mean errors by pass marks that we fixed beforehand. Its measurements are mostly of small molecules, and its desorptions mostly of weakly bound ones, near 200 K. The 55 free-energy barriers to desorption from metals were 22% off, mostly too high, which passes, but is no better than guessing one value for all (rev-vdW-DF2 was 30% off, mostly too low, and misses). Without Au and Ag r²SCAN+rVV10's error is 32%, which would miss. The 31 on bare oxides and graphite were 18% off, which passes (rev-vdW-DF2 was 29% off, and misses). The 20 prefactors of desorption were 1.5 decades off, mostly too high, which only just passes, but is no better than guessing one value for all. The 16 free-energy barriers to a first reaction on metals were 26% off, mostly too low, which misses (rev-vdW-DF2 was 26% off, mostly too low, and misses). The 14 free-energy barriers to a layer's decomposition on metals were 51% off, mostly too high, which misses, and is no better than guessing one value for all (rev-vdW-DF2 was 50% off, and misses). The worst was four times too high, in a perfect layer that left its fragments no free site, and 3 more layers gave no value. The 10 chances that a precursor reacts at a collision were 4.2 decades off, too high in 8, which misses, and is no better than guessing one value for all (rev-vdW-DF2 was 4.0 decades off, too high in 8, and misses). About half of those references are our estimates from the dose that saturates a face, whereas the calculation is for its best site. The 12 chances that H₂ or CH₄ reacts at a collision with a metal were 1.6 decades off, too high in 12, which passes (rev-vdW-DF2 was 1.0 decades off, too high in 10, and passes). The 43 full layers' densities were 27% off, which misses. On metals the outcome was right for 42 of 43 molecules that react on heating, and 18 of 27 that leave whole, which misses. Another 5 of its slowest cases hadn't ended. No rate was checked for a precursor of Mo, Ru or Hf, on a native oxide, or for any precursor on a layer. These are calculated steps on ideal slabs, and no forecast of whether or where a film grows, even where the methods agree. A rule that we built on such steps called 22 of 50 published cases of selective deposition rightly (44%), where always saying “no selectivity” gets 25."], "members": [{"member": "Hf(NMe₂)₄ [tetrakis(dimethylamido)hafnium]", "r²SCAN+rVV10": -4.11, "rev-vdW-DF2": -3.38, "optB88-vdW": -3.51}, {"member": "HfCl₄ [hafnium tetrachloride]", "r²SCAN+rVV10": -2.29, "rev-vdW-DF2": -1.74, "optB88-vdW": -1.71}, {"member": "MoCl₅ [molybdenum pentachloride]", "r²SCAN+rVV10": -4.16, "rev-vdW-DF2": -3.47, "optB88-vdW": -3.37}, {"member": "MoF₆ [molybdenum hexafluoride]", "r²SCAN+rVV10": -1.14, "rev-vdW-DF2": -0.46, "optB88-vdW": -0.63}, {"member": "MoOCl₄ [tetrachlorooxomolybdenum]", "note": "The bound molecule has a bond far longer than in the gas (Mo–Cl, by 23%), so it's only loosely called whole. The search for poses also met a reacted state (MoOCl₄ → MoOCl₃* + Cl*) at about -3.8 eV in r²SCAN+rVV10, below the bound molecule and every product on the surface that is given. No path to it is given, so the molecule may be held more firmly than these values and rates suggest.", "r²SCAN+rVV10": -3.45, "rev-vdW-DF2": -2.78, "optB88-vdW": -2.71}, {"member": "MoO₂Cl₂ [dichlorodioxomolybdenum]", "note": "The bound molecule has a bond far longer than in the gas (Mo–Cl, by 21%), so it's only loosely called whole.", "r²SCAN+rVV10": -2.33, "rev-vdW-DF2": -1.79, "optB88-vdW": -1.77}, {"member": "Ru(tmm)(CO)₃ [tricarbonyl(trimethylenemethane)ruthenium]", "note": "The bound molecule has a bond far longer than in the gas (Ru–C, by 76%), so it's only loosely called whole. Its binding, and the barriers that count from it, are those of a molecule that has already opened or partly come apart.", "r²SCAN+rVV10": -3.61, "rev-vdW-DF2": -2.99, "optB88-vdW": -2.95}, {"member": "RuO₄ [ruthenium tetroxide]", "note": "The search for poses also met a reacted state (RuO₄ → RuO₃* + O*) at about -3.7 eV in r²SCAN+rVV10, below the bound molecule and every product on the surface that is given. No path to it is given, so the molecule may be held more firmly than these values and rates suggest.", "r²SCAN+rVV10": -3.4, "rev-vdW-DF2": -2.81, "optB88-vdW": -2.84}]}, {"quantity": "the energy of the fastest reaction's top, from the reactants, in eV"}, {"quantity": "the fastest reaction's barrier from the bound molecule, in eV"}, {"quantity": "the fastest reaction's effective free-energy barrier G at 250 °C and 10 Pa, in eV, such that its rate for a site is (kT/h) exp(−G/kT)"}]}